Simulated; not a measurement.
{"title": "Cl* + H* → HCl(g), at an adatom and the nearest rest atom (Ge–Cl and Sn–H) on Ge(111)-2×2 with adatoms", "sort": "recombinative desorption", "process": "epitaxy on Ge from the vapour, or its doping, pretreatment or contamination", "equation": "Cl* + H* → HCl(g)", "surface": "Ge(111)-2×2 with adatoms: one adatom over a second-layer atom (the T4 site) and one rest atom in each 2×2 unit, as a model of the clean face's larger reconstruction. It is clean but for the reacting site. The site is an adatom and the nearest rest atom (Ge and Sn), of which the first bears Cl and the second H. In the equation, * marks a group on the surface.", "series": [{"series": "recombinative desorption, as the site's atoms change (reaction: Cl* + H* → HCl(g); crystal: Ge; face: (111)-2×2 with adatoms; cover of the other sites: none; site: an adatom and the nearest rest atom)", "what_changes": "the site's atoms", "here": "at an adatom and the nearest rest atom (Ge–Cl and Sn–H)"}, {"series": "recombinative desorption, as the face changes (reaction: Cl* + H* → HCl(g); crystal: Ge; cover of the other sites: none; site's atoms: Ge and Sn)", "what_changes": "the face", "here": "(111)-2×2 with adatoms, at an adatom and the nearest rest atom (Ge–Cl and Sn–H)"}, {"series": "recombinative desorption, as the reaction changes (crystal: Ge; face: (111)-2×2 with adatoms; cover of the other sites: none; site: an adatom and the nearest rest atom; site's atoms: Ge and Sn)", "what_changes": "the reaction", "here": "Cl* + H* → HCl(g), at an adatom and the nearest rest atom (Ge–Cl and Sn–H)"}], "method": {"slab": "The slab has 8 atomic layers, and was built at the bulk's r²SCAN+rVV10 lattice constants. Its lowest two layers are held, as is the underside's ending of H. The top's reconstruction and cover were chosen, and weren't tested against others. For this record DFT relaxed all but the 36 held atoms of the slab's 113 (SnGe₉₈H₁₃Cl), in a periodic cell of 13.86 by 13.86 Å at 60° (1.66 nm²) that is 30 Å high.", "dft": "Plane-wave PAW DFT in our DFT code, with a cutoff of 510 eV (around which the plane waves fade out), a 2×2 mesh of k-points shifted from Γ by 0.5 and 0.5 of a step, Gaussian smearing of 0.02 eV and a dipole correction. Each gas is one molecule in a box, at the same cutoff. Structures were converged on r²SCAN+rVV10's own forces, to 0.03 eV/Å unless a doubt says otherwise, by our optimiser, in which a learned potential only chooses the next point. Each energy is then a single point with a search for lower electronic states, magnetic ones included. The values in HSE06-D3(BJ), rev-vdW-DF2 and RPBE are such single points on r²SCAN+rVV10's structures, and not those methods' own minima or saddles. RPBE has no dispersion term, so can put a state that dispersion binds, as it does a large adsorbed molecule, far too high.", "search": "Paths were searched with the potential PET-MAD (PET-MAD-S 1.6, learned from r²SCAN without spin), with D3(BJ) added. From 2 choices of reacting atoms it relaxed 95 poses with the bonds half made, tried to climb from 2 of them to saddles, and drove the bonds from 10 other starts, and found 12 paths, repeats included. One of the lowest paths was then tried in DFT. Each saddle has a negative curvature in DFT, and was followed down on both sides. A lower path, or another reaction altogether, may exist.", "zero_point_terms": "They are harmonic, from the vibrations of 13 atoms at and around the reacting bonds, with all the others held. Each is for r²SCAN+rVV10's own states, and needn't suit a method whose value is between others."}, "known_errors": ["This sort of step missed our check against measurements. Against 6 measured barriers to the desorption of H₂ from Si, Ge and diamond, and of HCl and HBr from Ge, with zero-point terms added and the lowest of our mechanisms for each, r²SCAN+rVV10 was off by 0.33 eV on average (15% of their mean size), and too high in 4. On the same structures the error was 0.34 eV (15%) in HSE06-D3(BJ), 0.43 eV (19%) in rev-vdW-DF2, 0.49 eV (21%) in RPBE. Of 8 differences over 0.3 eV between those cases, r²SCAN+rVV10 had the right sign in 8, and was off by 0.63 eV (39%) on average. Most of the references rest on desorption peaks with an assumed prefactor, and are uncertain by about 15%. The largest misses, on diamond, are each for one mechanism. ", "In 94 random steps of this kind, a second search with two to four times the tries found a path more than 0.1 eV lower, or one with no barrier, in 6, where barriers averaged 1.0 eV. Six slower ones hadn't ended, and neither search can find a mechanism that wasn't among its routes.", "On our structures, mostly of non-metals, VASP's single points repeated 133 of r²SCAN+rVV10's barriers to 0.008 eV on average (1% of their mean size), and 159 reaction energies to 0.012 eV (1%). A finer k-mesh moved such values by under 0.01 eV on average (under 1%), and by 0.17 eV at most.", "Energies are electronic ones, extrapolated to no smearing, with no zero-point, thermal or entropy terms and no spin–orbit coupling. They hold for this slab and coverage, and the slab's size wasn't varied for this case."], "reacting_bonds": {"site_and_mechanism": "the two groups join and leave", "bonds_to_form": ["Cl113–H112"], "bonds_to_break": ["Sn3–H112"], "bonds_free_to_break_or_stay": ["Ge110–Cl113", "Ge110–Ge4"]}, "outcome": "One saddle was found on the path.", "values": [{"quantity": "barrier", "definition": "The energy of the saddle less that of the surface before the step.", "eV": {"r²SCAN+rVV10": 1.07, "HSE06-D3(BJ)": 1.18, "rev-vdW-DF2": 0.82, "RPBE": 0.97}, "agreement": "The slab's 3 methods with dispersion span 0.36 eV, or 34% of r²SCAN+rVV10's value.", "zero_point_term_to_add_eV": {"r²SCAN+rVV10": -0.09}}, {"quantity": "reverse barrier", "definition": "The energy of the saddle less that of the path's end.", "eV": {"r²SCAN+rVV10": 0.26, "HSE06-D3(BJ)": 0.37, "rev-vdW-DF2": 0.29, "RPBE": 0.43}, "agreement": "The slab's 3 methods with dispersion span 0.11 eV, or 42% of r²SCAN+rVV10's value.", "zero_point_term_to_add_eV": {"r²SCAN+rVV10": -0.08}}, {"quantity": "reaction energy", "definition": "The energy of the products apart less that of the surface before the step. It's negative where the step releases energy. The surface after is the lowest of 2 relaxed forms.", "eV": {"r²SCAN+rVV10": 1.04, "HSE06-D3(BJ)": 1.09, "rev-vdW-DF2": 0.73, "RPBE": 0.55}, "agreement": "The slab's 3 methods with dispersion agree on the sign, and span 0.36 eV, or 35% of r²SCAN+rVV10's value. RPBE, without dispersion, has the same sign as r²SCAN+rVV10.", "zero_point_term_to_add_eV": {"r²SCAN+rVV10": -0.03}}, {"quantity": "reaction energy before anything leaves", "definition": "The energy of the path's end less that of the surface before the step.", "eV": {"r²SCAN+rVV10": 0.81, "HSE06-D3(BJ)": 0.81, "rev-vdW-DF2": 0.53, "RPBE": 0.54}, "agreement": "The slab's 3 methods with dispersion agree on the sign, and span 0.28 eV, or 35% of r²SCAN+rVV10's value. RPBE, without dispersion, has the same sign as r²SCAN+rVV10.", "zero_point_term_to_add_eV": {"r²SCAN+rVV10": -0.01}}, {"quantity": "desorption energy of what leaves", "definition": "The energy of the products apart less that of the path's end. It includes the surface's relaxation afterwards, and no barrier to it was searched for.", "eV": {"r²SCAN+rVV10": 0.23, "HSE06-D3(BJ)": 0.28, "rev-vdW-DF2": 0.2, "RPBE": 0.01}, "agreement": "The slab's 3 methods with dispersion agree on the sign, and span 0.08 eV, or 35% of r²SCAN+rVV10's value.", "zero_point_term_to_add_eV": {"r²SCAN+rVV10": -0.03}}], "rate_constants": {"about": "log₁₀ of rates in s⁻¹ over one saddle at one site, by harmonic transition-state theory. Each takes its method's energies, and r²SCAN+rVV10's quantum vibrations of the atoms that the zero-point terms cover, with those under 50 cm⁻¹ raised to that. The spread is that of the methods with dispersion. It isn't the whole error, since tunnelling, other paths, anharmonic motion and the other atoms' entropy are left out. None is given where a barrier is too low for the theory, or from a molecule that the method binds by under 3kT. They haven't been checked against measurements, and aren't rates of growth or etching.", "tables": [{"of": "From the surface before the step over the saddle.", "rates": [{"celsius": 300, "log10_per_second": {"r²SCAN+rVV10": 4.3, "HSE06-D3(BJ)": 3.3, "rev-vdW-DF2": 6.5, "RPBE": 5.2}, "spread_in_decades": 3.2}, {"celsius": 400, "log10_per_second": {"r²SCAN+rVV10": 5.6, "HSE06-D3(BJ)": 4.8, "rev-vdW-DF2": 7.5, "RPBE": 6.4}, "spread_in_decades": 2.7}, {"celsius": 500, "log10_per_second": {"r²SCAN+rVV10": 6.6, "HSE06-D3(BJ)": 5.9, "rev-vdW-DF2": 8.2, "RPBE": 7.3}, "spread_in_decades": 2.3}]}, {"of": "Backwards from the path's end over the saddle. The molecule can desorb instead, so this doesn't rank gases by how readily they react.", "rates": [{"celsius": 300, "log10_per_second": {"r²SCAN+rVV10": 10.1, "HSE06-D3(BJ)": 9.1, "rev-vdW-DF2": 9.8, "RPBE": null}, "spread_in_decades": 1.0}, {"celsius": 400, "log10_per_second": {"r²SCAN+rVV10": 10.4, "HSE06-D3(BJ)": 9.5, "rev-vdW-DF2": 10.1, "RPBE": null}, "spread_in_decades": 0.9}, {"celsius": 500, "log10_per_second": {"r²SCAN+rVV10": 10.5, "HSE06-D3(BJ)": 9.8, "rev-vdW-DF2": null, "RPBE": null}}]}]}, "states": {"about": "All of these are r²SCAN+rVV10's, unless a key names another method. An atom's number is its place in the cell, and a bonded neighbour is any atom within about 1.3 times the sum of the covalent radii, which at a saddle can be a mere contact. Energies count from the surface before the step, with any arriving gas far away. An imaginary wavenumber is from DFT's curvature along a direction that the optimiser's model gave, so its size is a lower limit. Stiff vibrations are the harmonic ones above 1300 cm⁻¹, of the atoms around the reacting bonds alone. Bader's charges are left out where their basins were doubtful, and on a slab with covalent bonds between like atoms, where their signs can mislead. Löwdin's are on another scale, and are too positive by the electrons that their orbitals miss, as their mean shows. A slab's gap and edges are those of the whole thin slab at its k-points, surface states and underside included, so they aren't the material's own. Those points omit Γ, so they can overstate even the slab's gap, and serve only to compare states. Where a molecule has no bound empty level, its LUMO is a state of its box. The dipole is the whole cell's, and is positive where its positive end is on top.", "in_order": [{"state": "the surface before the step", "is": "a minimum", "energy_eV": 0.0, "lengths_Å": {"Cl113–H112": 4.98, "Sn3–H112": 1.72, "Ge110–Cl113": 2.2, "Ge110–Ge4": 2.62}, "stiff_vibrations_per_cm": [1862], "bonded_neighbours_Å": {"Sn3": "H112 1.72, Ge15 2.58, Ge14 2.58, Ge17 2.58", "Ge4": "Ge16 2.47, Ge13 2.51, Ge18 2.51, Ge110 2.62", "Ge110": "Cl113 2.20, Ge4 2.62, Ge2 2.63, Ge6 2.63, Ge16 2.86", "H112": "Sn3 1.72", "Cl113": "Ge110 2.20"}, "loewdin_charges_e": {"Sn3": 0.35, "Ge4": 0.0, "Ge110": 0.32, "H112": -0.07, "Cl113": -0.25, "mean of all atoms": 0.03}, "gap_eV": {"r²SCAN+rVV10": 0.51, "HSE06-D3(BJ)": 0.78}, "band_edges_from_the_vacuum_eV": {"r²SCAN+rVV10": {"highest_filled": -5.11, "lowest_empty": -4.6}, "HSE06-D3(BJ)": {"highest_filled": -5.21, "lowest_empty": -4.43}}, "dipole_e_Å": -0.54}, {"state": "the path's start", "is": "a minimum", "energy_eV": 0.0, "lengths_Å": {"Cl113–H112": 4.97, "Sn3–H112": 1.72, "Ge110–Cl113": 2.2, "Ge110–Ge4": 2.62}}, {"state": "the saddle", "is": "a saddle", "energy_eV": 1.07, "lengths_Å": {"Cl113–H112": 1.62, "Sn3–H112": 1.96, "Ge110–Cl113": 2.65, "Ge110–Ge4": 2.88}, "angles_deg": {"Sn3–H112–Cl113": 160, "Ge110–Cl113–H112": 101}, "imaginary_wavenumber_per_cm": 502, "bonded_neighbours_Å": {"Sn3": "H112 1.96, Ge14 2.62, Ge17 2.62, Ge15 2.62", "Ge4": "Ge16 2.46, Ge13 2.50, Ge18 2.50, Ge110 2.88", "Ge110": "Ge2 2.59, Ge6 2.59, Ge16 2.73, Ge4 2.88, Cl113 2.65", "H112": "Cl113 1.62, Sn3 1.96", "Cl113": "H112 1.62, Ge110 2.65"}, "loewdin_charges_e": {"Sn3": 0.18, "Ge4": 0.01, "Ge110": 0.2, "H112": 0.1, "Cl113": -0.26, "mean of all atoms": 0.03}, "gap_eV": {"r²SCAN+rVV10": 0.55, "HSE06-D3(BJ)": 0.82}, "dipole_e_Å": -0.51}, {"state": "the path's end", "is": "a minimum", "energy_eV": 0.81, "lengths_Å": {"Cl113–H112": 1.31, "Sn3–H112": 2.57, "Ge110–Cl113": 3.53, "Ge110–Ge4": 2.65}, "stiff_vibrations_per_cm": [2455], "bonded_neighbours_Å": {"Sn3": "Ge15 2.65, Ge14 2.65, Ge17 2.65", "Ge4": "Ge16 2.49, Ge13 2.50, Ge18 2.50, Ge110 2.65", "Ge110": "Ge16 2.61, Ge2 2.62, Ge6 2.63, Ge4 2.65", "H112": "Cl113 1.31", "Cl113": "H112 1.31"}, "loewdin_charges_e": {"Sn3": 0.07, "Ge4": 0.02, "Ge110": 0.14, "H112": 0.22, "Cl113": -0.2, "mean of all atoms": 0.03}, "gap_eV": {"r²SCAN+rVV10": 0.57, "HSE06-D3(BJ)": 0.84}, "dipole_e_Å": -0.48}, {"state": "the surface after the step", "is": "a minimum", "lengths_Å": {"Ge110–Ge4": 2.62}, "bonded_neighbours_Å": {"Sn3": "Ge14 2.67, Ge17 2.67, Ge15 2.67", "Ge4": "Ge16 2.49, Ge13 2.50, Ge18 2.50, Ge110 2.62", "Ge110": "Ge16 2.59, Ge4 2.62, Ge2 2.63, Ge6 2.64"}, "loewdin_charges_e": {"Sn3": 0.1, "Ge4": 0.02, "Ge110": 0.11, "mean of all atoms": 0.03}, "gap_eV": {"r²SCAN+rVV10": 0.57, "HSE06-D3(BJ)": 0.84}, "band_edges_from_the_vacuum_eV": {"r²SCAN+rVV10": {"highest_filled": -4.76, "lowest_empty": -4.19}, "HSE06-D3(BJ)": {"highest_filled": -4.83, "lowest_empty": -3.99}}, "dipole_e_Å": -0.25}, {"state": "the leaving gas", "is": "a molecule of HCl", "lengths_Å": {"Cl113–H112": 1.28}, "stiff_vibrations_per_cm": [2970], "bonded_neighbours_Å": {"H112": "Cl113 1.28", "Cl113": "H112 1.28"}, "loewdin_charges_e": {"H112": 0.28, "Cl113": -0.19, "mean of all atoms": 0.05}, "homo_lumo_gap_eV": {"r²SCAN+rVV10": 7.77, "HSE06-D3(BJ)": 8.29}}]}, "structures": {"about": "Positions in Å of the reacting groups and the atoms that hold them, with the vacuum along +z. The slab is periodic in its plane, so two bonded atoms may be printed a cell apart. The minima and saddles are r²SCAN+rVV10's.", "the path's start": "Ge2 9.41 0.15 18.11; Sn3 5.77 2.00 18.39; Ge4 12.51 2.00 18.10; Ge6 9.40 3.86 18.11; Ge13 13.70 -0.13 17.53; Ge14 7.00 -0.07 17.48; Ge15 3.36 2.01 17.45; Ge16 10.39 2.01 16.82; Ge17 7.00 4.08 17.48; Ge18 13.70 4.13 17.52; Ge110 10.41 2.01 19.67; H112 5.74 2.00 20.11; Cl113 10.39 2.01 21.87", "the saddle": "Ge2 9.31 0.10 18.03; Sn3 5.79 2.00 18.72; Ge4 12.57 2.00 18.10; Ge6 9.31 3.91 18.03; Ge13 13.72 -0.13 17.52; Ge14 6.91 0.02 17.44; Ge15 3.46 2.01 17.53; Ge16 10.43 2.01 16.88; Ge17 6.91 3.99 17.44; Ge18 13.73 4.14 17.52; Ge110 10.10 2.01 19.59; H112 6.84 2.01 20.37; Cl113 8.12 2.00 21.35", "the path's end": "Ge2 9.31 0.09 18.02; Sn3 5.76 2.00 18.93; Ge4 12.59 2.01 18.03; Ge6 9.31 3.93 18.02; Ge13 13.74 -0.15 17.50; Ge14 6.88 0.08 17.50; Ge15 3.53 2.01 17.51; Ge16 10.39 2.02 16.86; Ge17 6.88 3.93 17.50; Ge18 13.74 4.16 17.50; Ge110 10.37 2.01 19.47; H112 7.09 2.00 21.13; Cl113 7.99 2.00 22.08"}, "run_times": ["relaxations with the learned potential PET-MAD and D3(BJ) (113 atoms): 46 s on 8 vCPUs (AMD EPYC).", "search for the step's paths with the learned potential PET-MAD and D3(BJ) (113 atoms): 933 s on 16 vCPUs (AMD EPYC).", "r²SCAN+rVV10 relaxation in our DFT code, with the learned potential PET-MAD choosing the steps, 3 runs (111 to 113 atoms): 128 to 663 s each on 16 vCPUs (AMD EPYC, Intel Xeon).", "r²SCAN+rVV10 single point in our DFT code, with a search for lower electronic states, 4 runs (111 to 113 atoms): 724 to 887 s each on 16 vCPUs (AMD EPYC, AMD EPYC 9755, Intel Xeon).", "r²SCAN+rVV10 search for saddles and their ends in our DFT code, with the learned potential PET-MAD choosing the steps (113 atoms): 1,722 s on 32 vCPUs (AMD EPYC).", "r²SCAN+rVV10 single point in our DFT code, with a search for lower electronic states, 3 runs (113 atoms): 220 to 419 s each on 32 vCPUs (AMD EPYC, AMD EPYC 9755).", "r²SCAN+rVV10 relaxation of a molecule in our DFT code, with the learned potential PET-MAD choosing the steps (2 atoms): 16 s on 8 vCPUs (AMD EPYC).", "r²SCAN+rVV10 single point of a molecule in our DFT code, with a search for lower electronic states (2 atoms): 19 s on 8 vCPUs (AMD EPYC 9755).", "rev-vdW-DF2 single point of a molecule in our DFT code, with a search for lower electronic states (2 atoms): 23 s on 8 vCPUs (AMD EPYC).", "RPBE single point of a molecule in our DFT code, with a search for lower electronic states (2 atoms): 15 s on 8 vCPUs (AMD EPYC).", "HSE06-D3(BJ) single point of a molecule in our DFT code, with a search for lower electronic states (2 atoms): 13 s on 8 vCPUs (AMD EPYC 9755).", "rev-vdW-DF2 single point in our DFT code, with a search for lower electronic states (113 atoms): 340 s on 16 vCPUs (AMD EPYC).", "RPBE single point in our DFT code, with a search for lower electronic states (113 atoms): 752 s on 16 vCPUs (Intel Xeon Platinum 8488C).", "HSE06-D3(BJ) single point in our DFT code, with a search for lower electronic states (113 atoms): 39 s on one H100.", "rev-vdW-DF2 single points on 3 structures in our DFT code, with a search for lower electronic states (113 atoms): 908 s on 16 vCPUs (AMD EPYC).", "RPBE single points on 3 structures in our DFT code, with a search for lower electronic states (113 atoms): 985 s on 16 vCPUs (AMD EPYC).", "HSE06-D3(BJ) single points on 3 structures in our DFT code, with a search for lower electronic states (113 atoms): 108 s on one H100.", "r²SCAN+rVV10 force constants by finite differences in our DFT code, 4 runs (111 to 113 atoms): 2,891 to 5,393 s each on 16 vCPUs (AMD EPYC, AMD EPYC 9755, Intel Xeon).", "r²SCAN+rVV10 force constants by finite differences in our DFT code (2 atoms): 43 s on 8 vCPUs (AMD EPYC)."]}